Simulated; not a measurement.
{"formula": "Ti2V3Si4", "space_group": "P2_1/c", "property": "electric field gradients and quadrupole couplings", "method": {"name": "r²SCAN", "program": "dft", "known_error": "In our tests on 74 crystals, 83 quadrupole couplings of various elements lay typically 10% from the measured ones, and within 25% four times in five, though small ones can be far off."}, "notes": ["The gradients are for atoms at rest. Vzz is the tensor's principal value of largest size. A coupling is the size of eQVzz/h, for the isotope's tabulated quadrupole moment Q (Stone, IAEA, INDC(NDS)-0833, 2021). A site's number counts its element's sites in the structure's order."], "caution": "Some of these results are doubtful; see the notes after them.", "structure": {"cell": {"a": 6.443, "b": 6.435, "c": 6.318, "beta": 109.73}, "sites": [["Ti", "4e", 0.3122, 0.1699, 0.4418], ["V", "2a", 0, 0, 0], ["V", "4e", 0.2472, 0.6762, 0.2541], ["Si", "4e", 0.0103, 0.1293, 0.6332], ["Si", "4e", 0.4233, 0.5358, 0.6468]], "relaxed_in": "r²SCAN", "starting_structure": "a calculated one from the Alexandria database"}, "values": {"sites": {"Ti": {"Vzz_1e21_V_per_m2": 1.18, "asymmetry": 0.48, "isotope": "49Ti", "quadrupole_coupling_size_MHz": 7.04, "highest_NQR_line_MHz": 1.47}, "V1": {"Vzz_1e21_V_per_m2": 2.04, "asymmetry": 0.23, "Vzz_axis": "at 89° to its shortest bond (to Si)", "isotope": "51V", "quadrupole_coupling_size_MHz": 2.56, "highest_NQR_line_MHz": 0.546}, "V2": {"Vzz_1e21_V_per_m2": 2.12, "asymmetry": 0.95, "Vzz_axis": "at 44° to its shortest bond (to Si)", "isotope": "51V", "quadrupole_coupling_size_MHz": 2.67, "highest_NQR_line_MHz": 0.516}, "Si1": {"Vzz_1e21_V_per_m2": 2.17, "asymmetry": 0.81}, "Si2": {"Vzz_1e21_V_per_m2": -2.69, "asymmetry": 0.35}}}, "ground_state": {"method": "r²SCAN", "program": "dft", "energy_above_hull_meV_per_atom": 0, "magnetic_order": "none"}, "notes_on_the_results": {"notes": ["By Löwdin's projections, V1's d orbitals hold 4.06 electrons, and dxy + dx²−y² − (dxz + dyz)/2 − dz² is 0.00, with z along the axis of Vzz; V2's d orbitals hold 4.18 electrons, and dxy + dx²−y² − (dxz + dyz)/2 − dz² is +0.08, with z along the axis of Vzz. These counts move charge from anions to cations, so they compare only between sites with like neighbours, and to about 0.03 electron. A positive imbalance makes Vzz more positive, but uneven p orbitals, which aren't counted, often outweigh it.", "At Ti, Si1 and Si2, a coarser mesh of k-points may change the gradient by up to a quarter, or by 0.04 × 10²¹ V/m² where it is small.", "Where the asymmetry is near 1, Vzz's sign and axis say little."]}, "run_times": {"this_property": ["r²SCAN single point with electric field gradients, 2 runs (18 atoms): 14 s (352 k-points) and 25 s (720 k-points) on 16 vCPUs (AMD EPYC).", "r²SCAN single point (18 atoms, 352 k-points): 16 s on 16 vCPUs (AMD EPYC).", "Together these used 15 vCPU-minutes."]}}